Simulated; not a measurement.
{"formula": "C11H10ClN3O", "space_group": "P-1", "property": "relaxed structure and formation energy", "method": {"name": "r²SCAN+rVV10", "program": "dft", "known_error": "On molecular and organic crystals with hydrogen in our tests, none with a Hubbard U, it put 14 formation energies 0.1 eV per atom below their measured enthalpies, and made volumes 5% too small, on average. Its competing phases and elements may have used any of our builds. Put on one zero, their energies agreed within 0.13 meV per atom in nine of ten, but about one magnetic run in fifty ended in another state."}, "notes": ["The hull is built from a list of measured and predicted phases of these elements, in the same method. Most of those were relaxed by a learned potential and then loosely by DFT, which in a few left the potential's cell as it was.", "The formation energy leaves out zero-point energy, which matters with so much hydrogen.", "The cohesive energy is relative to free atoms, and not to free molecules.", "An organic compound can lie far above the hull and still keep, since its bonds change only over high barriers.", "The groups are judged by their atoms' distances, and leave out bonds to metals.", "A label such as C1 counts that element's sites, in the structure's order.", "The formation energy is relative to graphite, H₂ molecules, O₂ molecules, N₂ molecules and Cl₂ molecules.", "Our list of phases has no other structure of this formula, so none was compared.", "In a crystal of molecules, the gap in r²SCAN+rVV10 was typically 35 to 45% narrower than by G₀W₀ in our tests."], "structure": {"cell": {"a": 5.359, "b": 6.518, "c": 14.823, "alpha": 85.07, "beta": 79.57, "gamma": 89.37}, "sites": [["C", "2i", -0.0053, 0.125, 0.3429], ["C", "2i", 0.1534, 0.7014, 0.6689], ["C", "2i", 0.1766, 0.0854, 0.4052], ["C", "2i", 0.2103, 0.5208, 0.615], ["C", "2i", 0.2757, 0.4387, 0.1123], ["C", "2i", 0.324, 0.8889, 0.3977], ["C", "2i", 0.3402, 0.3956, 0.8111], ["C", "2i", 0.337, 0.647, 0.0966], ["C", "2i", 0.4016, 0.6038, 0.7942], ["C", "2i", 0.408, 0.3128, 0.1673], ["C", "2i", 0.4725, 0.2693, 0.8659], ["H", "2i", 0.1046, 0.3839, 0.6483], ["H", "2i", 0.1292, 0.3752, 0.0811], ["H", "2i", 0.1593, 0.553, 0.5476], ["H", "2i", 0.1861, 0.3308, 0.7845], ["H", "2i", 0.1931, 0.7581, 0.4136], ["H", "2i", 0.3644, 0.1502, 0.1797], ["H", "2i", 0.412, 0.4842, 0.6068], ["H", "2i", 0.4226, 0.8788, 0.3269], ["H", "2i", 0.4207, 0.1086, 0.8807], ["H", "2i", 0.4593, 0.8801, 0.4446], ["O", "2i", 0.2104, 0.2118, 0.4585], ["N", "2i", 0.0304, 0.0041, 0.7227], ["N", "2i", 0.1785, 0.9222, 0.7752], ["N", "2i", 0.2558, 0.7362, 0.7432], ["Cl", "2i", 0.177, 0.8068, 0.0269]], "relaxed_in": "r²SCAN+rVV10", "before_relaxation": {"source": "a measured one from the Crystallography Open Database", "space_group": "P-1", "cell": {"a": 5.535, "b": 6.539, "c": 15.06, "alpha": 85.66, "beta": 81.97, "gamma": 89.19}, "sites": [["C", "2i", 0.0017, 0.1276, 0.3392], ["C", "2i", 0.1435, 0.7005, 0.6727], ["C", "2i", 0.1765, 0.0853, 0.404], ["C", "2i", 0.2014, 0.5204, 0.6185], ["C", "2i", 0.2804, 0.4385, 0.1129], ["C", "2i", 0.3269, 0.8926, 0.3957], ["C", "2i", 0.3284, 0.3964, 0.8176], ["C", "2i", 0.3427, 0.6444, 0.0948], ["C", "2i", 0.391, 0.6022, 0.7983], ["C", "2i", 0.4152, 0.3144, 0.1671], ["C", "2i", 0.4638, 0.2723, 0.8712], ["H", "2i", 0.1114, 0.4005, 0.6483], ["H", "2i", 0.1479, 0.3837, 0.0887], ["H", "2i", 0.154, 0.5503, 0.5585], ["H", "2i", 0.1943, 0.3416, 0.7942], ["H", "2i", 0.2206, 0.7729, 0.4111], ["H", "2i", 0.3753, 0.1735, 0.1803], ["H", "2i", 0.377, 0.492, 0.6129], ["H", "2i", 0.4084, 0.8885, 0.3337], ["H", "2i", 0.4241, 0.1314, 0.8845], ["H", "2i", 0.4497, 0.8909, 0.4367], ["O", "2i", 0.2002, 0.2056, 0.4603], ["N", "2i", 0.0201, 0.0007, 0.7271], ["N", "2i", 0.167, 0.9185, 0.78], ["N", "2i", 0.2435, 0.734, 0.7474], ["Cl", "2i", 0.178, 0.8012, 0.0263]]}}, "values": {"formation_energy_eV_per_atom": -0.07, "energy_above_hull_meV_per_atom": 303, "cohesive_energy_eV_per_atom": 4.94, "band_gap_eV": 3.54, "gap_is_direct": false, "least_direct_gap_eV": 3.57, "density_g_per_cm3": 1.54, "volume_Å3_per_atom": 9.76, "magnetic_order": "none", "covalent_groups_of_non_metals_per_formula_unit": {"C11H10ClN3O": 1}, "dimensions_of_bonding": 0, "is_polar": false, "nearest_neighbours_Å": {"C–H": 1.08, "C–O": 1.23, "N–N": 1.29, "C–N": 1.35, "C–C": 1.39, "C–Cl": 1.73}, "neighbours": {"C1, C2 and C9": "1 N at 1.35 to 1.42 Å and 2 C at 1.39 to 1.48 Å", "C3": "1 O at 1.23 Å and 2 C at 1.47 and 1.50 Å", "C4 and C6": "3 H at 1.08 to 1.09 Å and 1 C at 1.48 to 1.50 Å", "C5, C7, C10 and C11": "1 H at 1.08 Å and 2 C at 1.39 Å (C–C–C 119 to 120°)", "C8": "2 C at 1.39 Å (122° apart) and 1 Cl at 1.73 Å", "H1, H2, H3, H4, H5, H6, H7, H8, H9 and H10": "1 C at 1.08 to 1.09 Å", "O": "1 C at 1.23 Å", "N1": "1 N at 1.29 Å and 1 C at 1.37 Å (N–N–C 110°)", "N2": "2 N at 1.29 and 1.37 Å (107° apart)", "N3": "2 C at 1.35 and 1.42 Å and 1 N at 1.37 Å", "Cl": "1 C at 1.73 Å"}, "lowest_mixture_of_other_formulas": [{"formula": "C", "share_of_atoms": 0.404}, {"formula": "NH4Cl", "space_group": "P-43m", "share_of_atoms": 0.231, "formation_energy_eV_per_atom": -0.706, "structure_is_from": "the Materials Project"}, {"formula": "NH4CH2O2N", "space_group": "Ibam", "share_of_atoms": 0.211, "formation_energy_eV_per_atom": -0.731, "structure_is_from": "the Materials Project"}, {"formula": "NH3", "space_group": "P2_13", "share_of_atoms": 0.154, "formation_energy_eV_per_atom": -0.365, "structure_is_from": "the Materials Project"}], "energy_above_that_mixture_meV_per_atom": 303}, "measured": ["Measured at 150 K: a = 5.535 Å, b = 6.539 Å, c = 15.060 Å, α = 85.66°, β = 81.97° and γ = 89.19° (Zeghada et al., Organic & biomolecular chemistry, 2011; COD 7151915). The relaxed volume is 5.7% smaller. In the measured cell, the relaxed fractional coordinates put every atom but H within 0.11 Å of its measured place, and every H within 0.21 Å. A measured place of H is often rough, above all where it was found with X-rays, which hardly see H and put it too near the atom that it is bonded to."], "notes_on_the_results": {"notes": ["DFT reaches this structure both by itself and after a learned potential has taken the relaxation's first steps. No distortion of lower symmetry was looked for, except any that an order of spins or orbitals brings, so the crystal may be unstable against one.", "Its volume ends 6% smaller than in the measured structure from which it began. The calculation leaves out thermal and zero-point expansion.", "The strongest bonds, judged by their lengths, form separate C₁₁H₁₀ON₃Cl groups, and the shortest contact between those is H–H at 2.19 Å. Between atoms other than H it is C–O at 3.17 Å.", "No moments survive from a start with parallel spins.", "The band gap is indirect, from the zone-boundary point k = (0.5, 0.5, 0.5) to the zone-boundary point k = (0.5, 0, 0.5). The least direct gap lies at a point near k = (0.4, −0.17, 0.22). Here k is in the reciprocal axes of the conventional cell."]}, "run_times": {"relaxation_and_ground_state": ["The learned potential PET-MAD, first guess at the structure, which DFT may not use (52 atoms): 43 s on 4 vCPUs (AMD EPYC).", "r²SCAN+rVV10 single point, 2 runs (52 atoms, 24 k-points, spin-polarised): 16 to 17 s each on 16 vCPUs (AMD EPYC).", "r²SCAN+rVV10 relaxation, 5 runs (52 atoms): from 12 s (24 k-points, 2 steps) to 41 s (24 k-points, 15 steps) on 16 vCPUs (AMD EPYC), summing to 2.1 min.", "r²SCAN+rVV10 single point with band energies, 2 runs (52 atoms, 24 k-points): 11 s (bands at 16 k-points) and 21 s (bands at 68 k-points) on 16 vCPUs (AMD EPYC).", "Together these used 54 vCPU-minutes."]}}